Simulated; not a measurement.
{"formula": "Li2TiO3", "space_group": "C2/c", "property": "electronic permittivity and Born charges", "method": {"name": "HSE06 perturbation theory, with the ions held, on the structure from r²SCAN", "program": "dft", "known_error": "In our tests of HSE06 on 19 crystals without moments, the electronic permittivity was typically 2% from the measured one, and at worst 35% too low."}, "notes": ["The indices and the reflectance, at normal incidence, hold well below the gap and above the vibrations, and the polarisability is by Clausius and Mossotti's relation. A single permittivity is a mean over directions, and the single index and the reflectance follow from the mean electronic permittivity. The principal indices are listed lowest first, and the birefringence is their spread.", "Tensors have x along a and y in the plane of a and b, and a Born tensor is that of the atom at its site's listed position, with a row for each direction of the field. An element's sites are numbered in the structure's order.", "The structure's stability wasn't tested in HSE06.", "The remaining notes are on the crystal's structure and ground state.", "In a wide-gap oxide of Ti, V, Nb, Ta, Mo or W, the gap in r²SCAN is typically 0 to 15% below the measured edge of absorption, by our tests."], "values": {"electronic_permittivity": 4.09, "refractive_index": 2.02, "principal_refractive_indices": [1.837, 2.105, 2.111], "birefringence": 0.274, "reflectance_below_the_gap": 0.114, "electronic_polarisability_Å3_per_formula_unit": 6.38, "electronic_permittivity_tensor": [[4.43, 0, 0.01], [0, 4.46, 0], [0.01, 0, 3.38]], "born_charges_e": [{"site": "Li1", "mean": 1.21, "tensor": [[1.14, 0.19, 0.01], [0.18, 0.92, -0.02], [-0.02, 0.04, 1.56]]}, {"site": "Li2", "mean": 0.98, "tensor": [[1.22, 0, 0.01], [0, 1.21, 0], [0, 0, 0.52]]}, {"site": "Li3", "mean": 1.22, "tensor": [[0.99, 0.09, 0], [0.09, 1.09, -0.01], [0.01, 0.02, 1.56]]}, {"site": "Ti1", "mean": 4.86, "tensor": [[5.78, 0, 0.1], [0, 5.79, 0], [0, 0, 3.0]]}, {"site": "Ti2", "mean": 4.86, "tensor": [[5.74, 0, -0.08], [0, 5.84, 0], [0.03, 0, 3.0]]}, {"site": "O1", "mean": -2.39, "tensor": [[-1.77, 0.03, 0.42], [-0.01, -3.53, -0.02], [0.38, -0.01, -1.85]]}, {"site": "O2", "mean": -2.39, "tensor": [[-3.05, -0.71, -0.23], [-0.72, -2.23, 0.36], [-0.2, 0.32, -1.89]]}, {"site": "O3", "mean": -2.4, "tensor": [[-3.11, -0.76, -0.21], [-0.81, -2.22, 0.36], [-0.19, 0.32, -1.86]]}]}, "structure": {"cell": {"a": 5.047, "b": 8.761, "c": 9.694, "beta": 100.23}, "sites": [["Li", "4c", 0.25, 0.25, 0], ["Li", "4e", 0, 0.5842, 0.25], ["Li", "8f", 0.2396, 0.4203, 0.4995], ["Ti", "4e", 0, 0.2494, 0.25], ["Ti", "4e", 0, 0.9172, 0.25], ["O", "8f", 0.1057, 0.0842, 0.1365], ["O", "8f", 0.1389, 0.406, 0.1341], ["O", "8f", 0.1401, 0.2371, 0.6364]], "relaxed_in": "r²SCAN", "starting_structure": "a measured one from the Crystallography Open Database"}, "ground_state": {"method": "r²SCAN", "program": "dft", "energy_above_hull_meV_per_atom": 0, "magnetic_order": "none"}, "run_times": {"this_property": ["HSE06 single point (24 atoms, 12 k-points): 10 s on 16 vCPUs (AMD EPYC).", "HSE06 DFPT permittivity and Born charges with their ground state (24 atoms, 12 k-points, further k-points of its own for the field's response): 44 s on 16 vCPUs (AMD EPYC).", "Together these used 14 vCPU-minutes."]}}